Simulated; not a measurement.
{"formula": "Cs3HgBr6", "space_group": "Cmc2_1", "property": "Bader charges", "method": {"name": "r²SCAN+rVV10, with Bader's analysis of the density", "program": "our DFT code", "known_error": "In our tests on over 100 crystals, our DFT code's and VASP's mean charges of an element differed by 0.01 e in the median, and by about 0.3 e at most, in perchlorates, where our DFT code's match a calculation with all the electrons."}, "notes": ["Sites are numbered by element in the order of the structure's list, and are given only where an element's atoms differ by 0.05 e or more.", "A Bader charge is not an oxidation state: in a salt it's usually smaller, and in an alloy it also counts how the atoms share the space.", "Our own script averages the atoms' charges, and gives any maximum of the density on a bond between two like atoms of a non-metal or metalloid to those atoms.", "Electrons between the atoms, as in an electride, count as an atom's unless the density has a maximum there.", "The values leave out spin–orbit coupling."], "caution": "The crystal's structure or ground state is in some doubt; see the notes after the results.", "values": {"mean_charges_e": {"Cs": 0.85, "Hg": 0.64, "Br": -0.53}, "charges_of_unlike_sites_e": {"Br1": -0.69, "Br2": -0.63, "Br3": -0.51, "Br4": -0.43}, "mean_basin_volumes_Å3": {"Cs": 39.6, "Hg": 22.3, "Br": 40.5}}, "structure": {"cell": {"a": 14.984, "b": 18.851, "c": 5.79}, "sites": [["Cs", "4a", 0, 0.1086, 0.5], ["Cs", "8b", 0.1578, 0.3836, 0.0033], ["Hg", "4a", 0, 0.2937, 0.5081], ["Br", "4a", 0, 0.238, 0.0014], ["Br", "4a", 0, 0.4367, 0.5043], ["Br", "8b", 0.1675, 0.2641, 0.5015], ["Br", "8b", 0.1735, -0.0002, 0.2525]], "relaxed_in": "r²SCAN+rVV10", "starting_structure": "a calculated one from the Alexandria database"}, "ground_state": {"method": "r²SCAN+rVV10", "program": "our DFT code", "energy_above_hull_meV_per_atom": 69, "magnetic_order": "none"}, "notes_on_the_results": {"notes": ["The basins leave out 6% of the cell, where the density is under 0.001 electrons per bohr³.", "The remaining notes are on the crystal's structure and ground state.", "The crystal's relaxation moved far from the starting structure.", "The crystal's structure is within 0.1 Å of space group Cmcm.", "By the formula's charges, there are holes on its Hg or its anions, which r²SCAN+rVV10 may spread too far. So the real crystal may have moments or a gap, as most other salts with such holes do in our calculations."]}, "run_times": {"this_property": ["Our DFT code, r²SCAN+rVV10 single point with Bader charges (20 atoms, 112 k-points): 54 s on 16 vCPUs (Intel Xeon)."]}}